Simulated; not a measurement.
{"formula": "Gd4Cu2O", "space_group": "I4/mmm", "property": "relaxed structure and formation energy", "method": {"name": "r²SCAN", "program": "our DFT code", "known_error": "On alloys and other crystals with few anions or none in our tests, it missed measured formation enthalpies by 0.05 eV per atom and volumes by 1.5% on average. Its competing phases and elements may have used one too. Put on one zero, their energies agreed within 0.13 meV per atom in nine of ten, but about one magnetic run in fifty ended in another state."}, "notes": ["A learned potential took the relaxation's first steps, and DFT finished it. No distortion of lower symmetry was looked for, except any that an order of spins or orbitals brings, so the crystal may be unstable against one.", "The hull is built from a list of measured and predicted phases of these elements, in the same method. Most of those were relaxed by a learned potential and then loosely by DFT, which in a few left the potential's cell as it was.", "In our tests the cohesive energies of 22 transition metals missed by 0.4 eV per atom on average, and a compound carries its elements' errors in proportion.", "The states at the Fermi level are averaged over about 0.1 eV.", "A label such as Gd1 counts that element's sites, in the structure's order.", "The formation energy is relative to ferromagnetic hcp Gd, fcc Cu and O₂ molecules.", "Our list of phases has no other structure of this formula, so none was compared.", "r²SCAN can choose the wrong magnetic order in a metal."], "caution": "Some of these results are doubtful; see the notes after them.", "structure": {"cell": {"a": 4.727, "c": 13.9}, "sites": [["Gd", "4c", 0, 0.5, 0], ["Gd", "4e", 0, 0, 0.1871], ["Cu", "4e", 0, 0, 0.3803], ["O", "2a", 0, 0, 0]], "relaxed_in": "r²SCAN", "before_relaxation": {"source": "a calculated one from the Alexandria database", "space_group": "I4/mmm", "cell": {"a": 4.737, "c": 13.985}, "sites": [["Gd", "4c", 0, 0.5, 0], ["Gd", "4e", 0, 0, 0.1863], ["Cu", "4e", 0, 0, 0.379], ["O", "2a", 0, 0, 0]]}}, "values": {"formation_energy_eV_per_atom": -0.906, "energy_above_hull_meV_per_atom": 87, "cohesive_energy_eV_per_atom": 4.72, "band_gap_eV": 0.0, "states_at_fermi_level_per_eV_per_atom": 0.85, "unenhanced_sommerfeld_coefficient_mJ_per_K2_per_mol_of_atoms": 2.02, "density_g_per_cm3": 8.26, "volume_Å3_per_atom": 22.18, "magnetic_order": "antiferromagnetic", "kind_of_order_is_decided_in_this_method": false, "net_moment_μB_per_formula_unit": 0.0, "dimensions_of_bonding": 3, "is_polar": false, "nearest_neighbours_Å": {"Gd–O": 2.36, "Gd–Cu": 2.68}, "neighbours": {"Gd1": "2 O at 2.36 Å (180° apart), 4 Cu at 2.89 Å and 8 Gd (4 at 3.34 and 4 at 3.51 Å)", "Gd2": "1 O at 2.60 Å, 5 Cu (1 at 2.68 and 4 at 3.47 Å) and 8 Gd (4 at 3.51 and 4 at 3.77 Å)", "Cu": "9 Gd (1 at 2.68, 4 at 2.89 and 4 at 3.47 Å) and 1 Cu at 3.33 Å", "O": "6 Gd (4 at 2.36 and 2 at 2.60 Å) [OGd₆ octahedron, uneven bonds]"}, "lowest_mixture_of_other_formulas": [{"formula": "GdCu", "space_group": "Cmcm", "share_of_atoms": 0.571, "formation_energy_eV_per_atom": -0.187, "structure_is_from": "our own calculations"}, {"formula": "Gd2O3", "space_group": "Ia-3", "share_of_atoms": 0.238, "formation_energy_eV_per_atom": -3.722, "structure_is_from": "the Materials Project"}, {"formula": "Gd", "share_of_atoms": 0.191}], "energy_above_that_mixture_meV_per_atom": 87}, "repeats": [{"of": "relaxation and ground state", "report": ["VASP relaxed Gd₄Cu₂O again in r²SCAN, from our DFT code's structure but with its own starting spins, with VASP's own PAW files and energies of the elements. Our DFT code's values are in brackets.", "It has space group I4/mmm, with a = 4.728 Å (4.727 Å), c = 13.869 Å (13.900 Å), and no atom shifted by more than 0.013 Å within the cell.", "Formation energy: −0.908 eV per atom (−0.906).", "Volume: 22.15 Å³ per atom (22.18).", "Gap: 0.00 eV (0.00).", "Net moment: 29.84 μB per formula unit (0.00).", "Largest site moment: 7.07 μB (7.10).", "Magnetism: undecided, since the lowest states are too close to rank with confidence. One has opposed spins and no net moment, and the results here are for another, which is ferromagnetic, with a net moment of 29.84 μB per formula unit (μ₀M = 2.243 T). The pairs that O bridges at over 140° are Gd–O–Gd at 4.73 Å (180°) and 5.22 Å (180°). The moments within atomic spheres, whose radii are about 0.4 of each atom's shortest bond and so grow with it, are Gd1 6.97, Gd2 7.07, O −0.05 μB.", "No state is clearly lower than this one, of those found from 14 collinear starts. On the structure relaxed from parallel spins, rougher runs with fewer k-points give the states these energies in meV per Gd, by the share of pairs that are opposed: parallel, 0; none of Gd1–Gd1 at 3.34 Å, none of Gd1–Gd2 at 3.53 Å, all of Gd2–Gd2 at 3.75 Å, none of bridged Gd1–Gd1 at 4.72 Å and none of Gd2–Gd2 at 5.25 Å, +1.4; none of Gd1–Gd1 at 3.34 Å, all of Gd1–Gd2 at 3.53 Å, none of Gd2–Gd2 at 3.75 Å, none of bridged Gd1–Gd1 at 4.72 Å and none of Gd2–Gd2 at 5.25 Å, +5.5; half of Gd1–Gd1 at 3.34 Å, half of Gd1–Gd2 at 3.53 Å, half of Gd2–Gd2 at 3.75 Å, all of bridged Gd1–Gd1 at 4.72 Å and all of Gd2–Gd2 at 5.25 Å, +19.2. With each relaxed and with the full k-points, the best other state lies 0.6 meV per Gd lower. That is within these runs' error, and here parallel spins are shown. The list leaves out further states, from +7.5 up."], "run_times": {"this_calculation": ["The learned potential PET-OMat, finite-difference Hessian to precondition DFT's relaxation, 4 runs: from 8 s to 15 s (both of those: 7 atoms) on 4 vCPUs, summing to 50 s."]}}], "notes_on_the_results": {"notes": ["The GdCu in the mixture lies 22 meV per atom below a measured form, which is in space group Pm-3m (COD 2310294).", "The magnetic order is undecided, since the lowest states are too close to rank with confidence."]}, "run_times": {"relaxation_and_ground_state": ["The learned potential PET-OMat, first guess at the structure, which DFT may not use (7 atoms): 10 s on 4 vCPUs (AMD EPYC).", "Our DFT code, r²SCAN single point, 13 runs (spin-polarised): from 11 s (7 atoms, 432 k-points, light settings) to 5.3 min (28 atoms, 108 k-points, light settings) on 4 vCPUs, summing to 10 min.", "Our DFT code, r²SCAN single point, 6 runs (14 atoms, spin-polarised): from 18 s (288 k-points) to 31 s (144 k-points, light settings) on 16 vCPUs (AMD EPYC), summing to 2.4 min.", "Our DFT code, r²SCAN relaxation, 2 runs (7 atoms, spin-polarised): 15 s (243 k-points, 5 steps) and 93 s (576 k-points, 6 steps) on 4 vCPUs.", "Our DFT code, r²SCAN relaxation (14 atoms, 128 k-points, spin-polarised, 4 steps): 21 s on 16 vCPUs (AMD EPYC).", "Our DFT code, r²SCAN single point with band energies (14 atoms, 288 k-points, bands at 102 k-points, spin-polarised): 41 s on 16 vCPUs (AMD EPYC).", "Together these used 1.7 vCPU-hours."]}}